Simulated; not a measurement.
{"formula": "SrAg6Al4", "space_group": "P-6m2", "property": "relaxed structure and formation energy", "method": {"name": "r²SCAN", "program": "dft", "known_error": "On alloys and other crystals with few anions or none in our tests, it missed measured formation enthalpies by 0.05 eV per atom and volumes by 1.5% on average. Its competing phases and elements may have used any of our builds. Put on one zero, their energies agreed within 0.13 meV per atom in nine of ten, but about one magnetic run in fifty ended in another state."}, "notes": ["A learned potential took the relaxation's first steps, and DFT finished it. No distortion of lower symmetry was looked for, except any that an order of spins or orbitals brings, so the crystal may be unstable against one.", "The hull is built from a list of measured and predicted phases of these elements, in the same method. Most of those were relaxed by a learned potential and then loosely by DFT, which in a few left the potential's cell as it was.", "In our tests the cohesive energies of 22 transition metals missed by 0.4 eV per atom on average, and a compound carries its elements' errors in proportion.", "The states at the Fermi level are averaged over about 0.1 eV.", "A label such as Ag1 counts that element's sites, in the structure's order.", "The formation energy is relative to fcc Sr (ferromagnetic in r²SCAN, unlike the real metal; the moments lower that metal by about 8 meV per Sr atom), fcc Ag and fcc Al.", "Our list of phases has no other structure of this formula, so none was compared."], "values": {"formation_energy_eV_per_atom": -0.135, "energy_above_hull_meV_per_atom": 60, "cohesive_energy_eV_per_atom": 3.17, "band_gap_eV": 0.0, "states_at_fermi_level_per_eV_per_atom": 0.37, "unenhanced_sommerfeld_coefficient_mJ_per_K2_per_mol_of_atoms": 0.87, "density_g_per_cm3": 6.68, "volume_Å3_per_atom": 19.06, "magnetic_order": "none", "dimensions_of_bonding": 3, "is_polar": false, "nearest_neighbours_Å": {"Ag–Al": 2.6, "Sr–Ag": 3.42}, "neighbours": {"Sr": "12 Ag (6 at 3.42 and 6 at 3.75 Å) and 6 Al at 3.43 Å", "Ag1": "5 Al (1 at 2.60 and 4 at 2.76 Å), 6 Ag (2 at 2.93 and 4 at 3.16 Å) and 2 Sr at 3.75 Å", "Ag2": "4 Al (2 at 2.63 and 2 at 2.75 Å), 6 Ag (2 at 2.89 and 4 at 3.16 Å) and 2 Sr at 3.42 Å", "Al1": "9 Ag (3 at 2.60 and 6 at 2.75 Å)", "Al2": "6 Ag (2 at 2.63 and 4 at 2.76 Å), 2 Al at 2.87 Å and 2 Sr at 3.43 Å"}, "lowest_mixture_of_other_formulas": [{"formula": "SrAg8Al4", "space_group": "I4/mmm", "share_of_atoms": 0.394, "formation_energy_eV_per_atom": -0.176, "structure_is_from": "OQMD"}, {"formula": "SrAg2Al3", "space_group": "P6/mmm", "share_of_atoms": 0.364, "formation_energy_eV_per_atom": -0.302, "structure_is_from": "Alexandria"}, {"formula": "Ag3Al", "space_group": "R3", "share_of_atoms": 0.242, "formation_energy_eV_per_atom": -0.064, "structure_is_from": "the Materials Project"}], "energy_above_that_mixture_meV_per_atom": 60}, "structure": {"cell": {"a": 7.437, "c": 4.377}, "sites": [["Sr", "1a", 0, 0, 0], ["Ag", "3j", 0.5351, 0.4649, 0], ["Ag", "3k", 0.2039, 0.7961, 0.5], ["Al", "1c", "1/3", "2/3", 0], ["Al", "3k", 0.7952, 0.2048, 0.5]], "relaxed_in": "r²SCAN", "before_relaxation": {"source": "a calculated one from the Alexandria database", "space_group": "P-6m2", "cell": {"a": 7.491, "c": 4.428}, "sites": [["Sr", "1a", 0, 0, 0], ["Ag", "3j", 0.535, 0.465, 0], ["Ag", "3k", 0.2029, 0.7971, 0.5], ["Al", "1c", "1/3", "2/3", 0], ["Al", "3k", 0.7951, 0.2049, 0.5]]}}, "notes_on_the_results": {"notes": ["No lower state came from starting with parallel spins."]}, "run_times": {"relaxation_and_ground_state": ["The learned potential PET-MAD, first guess at the structure, which DFT may not use (11 atoms): 12 s on 4 vCPUs (AMD EPYC).", "r²SCAN single point, 5 runs (11 atoms): from 13 s (200 k-points, light settings) to 19 s (200 k-points, spin-polarised, light settings) on 4 vCPUs (AMD EPYC), summing to 85 s.", "r²SCAN relaxation, 2 runs (11 atoms, 4 steps): 10 s (225 k-points) and 11 s (539 k-points) on 16 vCPUs (AMD EPYC).", "r²SCAN single point with band energies (11 atoms, 243 k-points, bands at 116 k-points): 16 s on 16 vCPUs (Intel Xeon).", "Together these used 16 vCPU-minutes."]}}